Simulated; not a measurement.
{"formula": "Sr2RuO4", "space_group": "I4_1/acd", "property": "magnetic moments under pressure", "method": {"name": "r²SCAN, from cells of slightly less and more volume with the shape and atoms relaxed, at 0 K", "program": "dft", "known_error": "In our tests of r²SCAN on three strongly magnetic metals, the net moment's fall with pressure was within 12% of the measured one in two of them, but three times too small in YFe₂, and in 29 crystals whose d ln m/d ln V was 1 or more, another meta-GGA found no magnetic order in half, and typically differed by a factor of two in the rest."}, "notes": ["The remaining notes are on the crystal's structure and ground state.", "Without a U, r²SCAN can turn an insulating oxide or halide with moments into a metal.", "r²SCAN can give a metal moments that are too large, or that the real one lacks, and can choose the wrong order."], "caution": "The crystal's structure or ground state is in some doubt; see the notes after the results.", "structure": {"origin_choice": 2, "cell": {"a": 5.468, "c": 25.71}, "sites": [["Sr", "16d", 0, 0.25, 0.051], ["Ru", "8a", 0, 0.25, 0.375], ["O", "16d", 0, 0.25, 0.2947], ["O", "16f", 0.2168, 0.4668, 0.125]], "relaxed_in": "r²SCAN", "starting_structure": "a calculated one from the Alexandria database"}, "values": {"log_moment_slope_with_log_volume": 0.07, "hydrostatic_bulk_modulus_GPa": 145}, "ground_state": {"method": "r²SCAN", "program": "dft", "energy_above_hull_meV_per_atom": 0, "magnetic_order": "antiferromagnetic", "kind_of_order_is_decided_in_this_method": false}, "notes_on_the_results": {"notes": ["With 2% less and more volume (steps of 0.02 in ln V), and the shape and atoms relaxed, in the same magnetic order, the pressure changes by +3.05 and −2.76 GPa, which is a bulk modulus of 145 GPa. Each 1% of volume changes a by 0.31% and c by 0.38%.", "The integral of the spin density's size, which is 0.29 μB per atom, changes by −0.15% when squeezed and by +0.14% when stretched, so d ln m/d ln V is 0.07.", "The remaining notes are on the crystal's structure and ground state.", "The magnetic order is undecided, since the lowest states are too close to rank with confidence.", "The ground state leaves out spin–orbit coupling, which is strong on Ru, and can change or remove the moments, and with them the order and any gap."]}, "run_times": {"this_property": ["r²SCAN relaxation in a fixed cell, 6 runs (56 atoms, 128 k-points, spin-polarised): from 1.9 min (3 steps) to 6.6 min (4 steps) on 16 vCPUs (Intel Xeon), summing to 20 min."]}}